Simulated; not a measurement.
{"step": "(CH3)3CNH2* → CH3C(CH2)(CH3)NH2* + H*", "covered_by": "chd*, 3 in the cell, or 1.9 a nm²", "abbreviations": {"chd": "1,3-cyclohexadiene, C6H8"}, "face": "Ru(0001)", "about": "Part of a network of reactions for the thermal atomic layer deposition of Ru on itself. The slab was cut from the crystal at rev-vdW-DF2's lattice (a = 2.711, c = 4.276 Å), and is 6.4 Å thick, with its lowest 50% of atoms held. In rev-vdW-DF2's tests of this slab with Cl, CO and an adatom, a finer k-mesh than the energies' moved an energy of adsorption by up to 0.01 eV (0.5%), a wider cell (where the site was the same) by 0.01 eV (0.6%), and more held layers by 0.07 eV (3.3%), where the percentages are of those energies' mean size.", "method": "Plane-wave PAW DFT in our DFT code. rev-vdW-DF2 made the structures and vibrations, from starts that learned potentials proposed, and r²SCAN+rVV10, optB88-vdW and RPBE are single points on those structures. optB88-vdW is close kin to rev-vdW-DF2, so their agreement shows little. RPBE has no dispersion, so it binds large fragments too weakly, to the slab and to each other. A star marks what is adsorbed. Energies are electronic, with no zero-point energy unless they say so. PET-MAD ran with D3 dispersion. The slab is Ru100, with its lowest 50 atoms held, in a cell of 1.59 nm² by 25 Å, with a dipole correction. Its k-mesh is 2×2 shifted for structures and 3×3 shifted for energies, which are extrapolated from a Gaussian smearing of 0.2 eV. Each energy had a search for lower electronic states. rev-vdW-DF2's also tested for a magnet, and the other methods have spin only where it found one. In a bond or a structure the slab's atoms are marked (s) and the layer's (l), and z is from the slab's highest atom under the layer alone. Atoms count as bonded within 1.22 times the sum of their covalent radii plus 0.1 Å, and hollows of different stacking aren't told apart. Wavenumbers are with the slab held still, so by the reduced mass the stretch of a bond to one of its atoms is too low, by up to about half where that atom is much the lighter. The layer is held still too, so the stretch of a heavy atom's bond to one of its light atoms can be several times too low. The layer's copies are spectators, and whatever the equation names is added to them. Every structure has that same count, which stay whole on the slab but are arranged anew, and its energy is taken against the layer alone, as its own search arranged it, which needn't be the lowest way. What is added can squeeze the spectators into the rest of a small cell, which can cost more than on a wide face at this coverage. Only a metal atom that is added, bare or in a complex, may bond to spectators, and not if one of its ligands is their like. Any other bond to one counts as another species, and so as another step. Whether such a layer would form, or last at a process's temperature, isn't tested here. Each reactant and product is at its lowest found, in a cell of its own with the whole layer.", "the_layer_alone_in_rev-vdW-DF2": {"copies_by_their_bonds": {"C to 1 Ru (×3); C to 2 Ru; H to 1 Ru": 3}}, "search": "The learned potential PET-MAD began 18 scans and 40 guesses with the bonds half made, tried tops in 64 further arrangements of the spectators, and refined the lowest. DFT tried 3 of its lowest paths, and a lower one may exist. Moves between sites, of the spectators too, are taken to be faster than the step.", "known_errors": ["Against 15 barriers of small molecules on Ru, Rh, Ir and NiAl, derived from measurements (three are those of functionals that match molecular beams, one of them RPBE), the mean absolute error was 0.41 eV (46% of the mean size) in rev-vdW-DF2, 0.50 (55%) in r²SCAN+rVV10, 0.35 (39%) in optB88-vdW and 0.16 (18%) in RPBE. On average rev-vdW-DF2 put the 7 from the gas 0.56 eV (77%) too low, the 5 splittings on the surface 0.29 eV (31%) too low and the 3 recombinations 0.28 eV (22%) too high. In rev-vdW-DF2, 29 differences between them of over 0.2 eV (0.87 on average) were 58% off, and 86% had the right sign. So rev-vdW-DF2 missed our pass mark (0.2 eV and 25%, with differences under 50% off and 85% right in sign). RPBE met it. Trends between faces are barely tested. No measured case had a halogen, a precursor or a large ligand, or was on Mo or a silicide.", "That check is of clean faces. Among spectators only two values were checked, water's binding among O on Ru and CO's barrier to burning among O on Rh (with 0.44 of a layer, against the measured 0.5), and the mean absolute error was 0.18 eV (20% of the mean size) in rev-vdW-DF2, 0.33 (37%) in r²SCAN+rVV10, 0.18 (21%) in optB88-vdW and 0.27 (30%) in RPBE. These are too few for a pass.", "A lower arrangement may exist. A fragment that is no step's reactant has seldom had such a start.", "Of 161 random states and tops on covered faces, a search twice as long from another seed found one lower by over 0.1 eV for 29 (18%), by 1.12 eV at most, and only a higher one for 25. It found one for 1 of the 2 that had none.", "In 14 random cases with no spin in the narrower cells, VASP's r²SCAN+rVV10 gave the saddles' heights over their two ends within 0.008 eV of this program's on average (1.0% of their mean size), and 0.04 eV at worst."], "outcome": "The top is a saddle that was converged on DFT's forces, with a negative curvature along its mode. DFT relaxations from its two sides gave the structures before and after it. Those could stop at 0.05 eV/Å, so either may be a shelf and no true minimum.", "top_above_the_reactants_eV": {"covered": {"rev-vdW-DF2": 0.65, "r²SCAN+rVV10": 0.67, "optB88-vdW": 0.78, "RPBE": 1.04, "range": "0.39 eV, 50% of their mean size (0.13 eV without RPBE)"}, "clean": {"rev-vdW-DF2": 0.57, "r²SCAN+rVV10": 0.56, "optB88-vdW": 0.69, "RPBE": 0.85}}, "top_above_the_free_molecule_eV": {"covered": {"rev-vdW-DF2": -0.47, "r²SCAN+rVV10": -0.56, "optB88-vdW": -0.48, "RPBE": 1.24, "range": "1.80 eV, 262% of their mean size (0.09 eV without RPBE)", "signs": "differ, but only by RPBE's"}, "clean": {"rev-vdW-DF2": -0.86, "r²SCAN+rVV10": -1.09, "optB88-vdW": -0.79, "RPBE": 0.54}}, "rise_of_the_top_from_the_clean_face_eV": {"rev-vdW-DF2": 0.39, "r²SCAN+rVV10": 0.53, "optB88-vdW": 0.31, "RPBE": 0.69, "range": "0.38 eV, 79% of their mean size (0.22 eV without RPBE)", "signs": "agree"}, "rates": {"about": "By transition-state theory, at kT/h over the highest in free energy of the top and the two sides, with no tunnelling, diffusion or count of equivalent paths. Where two fragments meet, a constant is per site, and is to be multiplied by both coverages. The adsorbate's atoms vibrate harmonically on a rigid slab, with imaginary modes and those under 50 cm⁻¹ raised to that, which understates the entropy of what is loosely bound. They leave out the layer's own vibrations and the entropy of its arrangements. The products apart have no energy here, so no rise to them is counted.", "°C": [200, 300, 400], "forward": {"rev-vdW-DF2_zero_point_change_to_the_top_eV": -0.16, "rev-vdW-DF2_prefactor_over_the_top_at_300_°C_per_s": "1.0e+12", "log10_rate_constant_per_s": {"rev-vdW-DF2": [6.8, 7.7, 8.4], "r²SCAN+rVV10": [6.5, 7.5, 8.3], "optB88-vdW": [5.4, 6.6, 7.4], "RPBE": [2.6, 4.2, 5.4], "range": [4.2, 3.5, 3.0], "range_without_RPBE": [1.4, 1.1, 1.0]}}, "from_the_gas": {"about": "Of an ideal gas that is trapped at every collision, and then either leaves or takes this step, on 15 sites a nm². It assumes a free way to where the path begins, which may be a ready hole in the layer, so the real chance may be orders of magnitude lower.", "collisions_per_site_and_s_at_10_Pa": [9400.0, 8600.0, 7900.0], "log10_chance_per_collision_if_the_way_in_is_free": {"rev-vdW-DF2": [-0.1, -0.4, -0.8], "r²SCAN+rVV10": [0.0, -0.1, -0.3], "optB88-vdW": [0.0, -0.3, -0.8], "RPBE": [-17.3, -15.1, -13.5], "range": [17.3, 15.0, 13.2], "range_without_RPBE": [0.1, 0.3, 0.5]}}}, "in_rev-vdW-DF2": {"apart": {"(CH3)3CNH2*": "N to 1 Ru", "H*": "H to 3 Ru"}, "along_the_path": {"before": {"eV_against_the_top_on_the_structures_mesh": -0.67, "parting_C10–H13_Å": 1.11, "bonded": "N to 1 Ru"}, "top": {"eV_against_the_top_on_the_structures_mesh": 0.0, "parting_C10–H13_Å": 1.55, "bonded": "C to 1 Ru; H to 1 Ru; N to 1 Ru"}, "after": {"eV_against_the_top_on_the_structures_mesh": -0.42, "parting_C10–H13_Å": 2.31, "bonded": "C to 1 Ru; H to 3 Ru; N to 1 Ru"}}, "at_the_top": {"bonds_to_the_slab_Å": {"C10–Ru(s)": [2.33], "H13–Ru(s)": [1.71], "N14–Ru(s)": [2.22]}, "own_bonds_Å": {"C1–C5": 1.52, "C5–C6": 1.54, "C5–C10": 1.53, "C5–N14": 1.5}, "bader_charge_e": -0.12, "bader_charges_e": {"C1": 0.0, "C5": 0.33, "C6": 0.01, "C10": -0.16, "N14": -0.97}, "work_function_eV": {"the_layer_alone": 3.68, "with_it": 3.46}, "wavenumbers_cm-1": "980i 78 97 104 149 204 219 244 292 335 352 390 414 495 550 561 721 749 888 896 923 964 986 1031 1065 1084 1156 1209 1292 1346 1364 1389 1401 1422 1438 1446 1554 1670 2824 2925 2948 2951 2991 3005 3010 3039 3262 3355", "to_the_nearest_spectators_Å": ["H11–H(l) 2.01", "H3–H(l) 2.45", "H12–H(l) 2.61"], "structure_Å": "C1 0.00 0.00 3.19; H2 -0.51 -0.25 2.24; H3 0.04 -0.91 3.81; H4 -0.63 0.75 3.70; C5 1.41 0.54 2.96; C6 2.04 0.91 4.31; H7 1.41 1.65 4.85; H8 2.14 0.02 4.95; H9 3.04 1.34 4.17; C10 2.31 -0.48 2.25; H11 3.36 -0.15 2.30; H12 2.26 -1.45 2.78; H13 1.37 -1.00 1.14; N14 1.31 1.78 2.12; H15 0.55 2.38 2.46; H16 2.17 2.33 2.22; Ru(s) 2.51 -0.57 -0.06; Ru(s) 1.13 1.79 -0.09; H(l) 5.16 -1.00 2.54; H(l) -0.11 -2.78 2.24; H(l) 2.14 -4.03 2.41"}}, "notes": ["Some of the clean face's values are from a cell of another width.", "In RPBE the reactant lies above the free molecule at this structure, so barriers and rates from that state mean little there."], "doubts": ["The barrier to getting through the layer from the gas has no estimate here, and may be what limits this step."], "run_times": ["a search for a fragment's layers with the learned potential PET-MAD (226 atoms): 4,389 s on 16 vCPUs (AMD EPYC).", "anneals by molecular dynamics, and relaxations with a learned potential, and not DFT (142 atoms): 111 s on one shared H100.", "relaxations with a learned potential, and not DFT (142 atoms): 1 s on one shared H100.", "rev-vdW-DF2 relaxation of a slab in our DFT code, 4 runs (142 atoms): 220 to 379 s each on 16 vCPUs (AMD EPYC).", "rev-vdW-DF2 single point on a slab in our DFT code, with a search for lower electronic states, 3 runs (142 to 158 atoms): 130 to 2,527 s each on 16 vCPUs (AMD EPYC, Intel Xeon).", "a search for a fragment's poses with the learned potential PET-MAD (116 atoms): 797 s on 16 vCPUs (AMD EPYC).", "a search for a step's saddles with the learned potential PET-MAD, 2 runs (116 to 158 atoms): 795 to 1,181 s each on 16 vCPUs (AMD EPYC, Intel Xeon).", "a search for a fragment's poses among spectators with the learned potential PET-MAD (158 atoms): 796 s on 16 vCPUs (AMD EPYC).", "rev-vdW-DF2 search for a saddle and its ends in our DFT code, with the learned potential PET-MAD choosing the steps (158 atoms): 1,378 s on 16 vCPUs (AMD EPYC).", "r²SCAN+rVV10 single point on a slab in our DFT code, with a search for lower electronic states, 2 runs (142 to 158 atoms): 298 to 389 s each on 16 vCPUs (AMD EPYC).", "optB88-vdW single point on a slab in our DFT code, with a search for lower electronic states, 2 runs (142 to 158 atoms): 106 to 147 s each on 16 vCPUs (AMD EPYC, Intel Xeon).", "RPBE single point on a slab in our DFT code, with a search for lower electronic states, 2 runs (142 to 158 atoms): 69 to 104 s each on 16 vCPUs (AMD EPYC).", "rev-vdW-DF2 force constants of an adsorbate by finite differences in our DFT code, 3 runs (158 atoms): 1,024 to 3,381 s each on 16 vCPUs (AMD EPYC, Intel Xeon)."]}